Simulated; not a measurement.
{"material": "Li on InP(110)", "family": "semiconductors under one contact", "design": {"semiconductor": "InP", "face": "(110)", "contact": "Li"}, "name": "Li on InP(110)", "semiconductor": "InP", "semiconductor_face": "(110)", "contact": "Li", "contact_structure": "bcc", "contact_space_group": "Im-3m", "spin": "none, so any magnetic order is left out", "terminating_element": null, "segregated_element": null, "method": "Periodic cells of alternating semiconductor and contact, each with two interfaces and its own orientation of the contact, which takes the strain. The learned potential PET-MAD chose each cell's endings and arrangement. Our DFT code then relaxed all but the semiconductor's middle in r²SCAN (PAW, 480 eV). A barrier joins r²SCAN's Fermi level to the bulk's HSE06 band edges through the electrostatic potential in that middle, with spin–orbit coupling in the valence edge. It and the interface energy are means of the cell's two interfaces. The interface energy is against the bulk semiconductor and the strained contact, whose strain energy is the learned potential's, at the chemical potentials given, which are in the middle of any range that is left free, and against the pure element for any added atoms. That with no reservoir has each cell at the potentials that favour it least, of those that the two crystals allow. A relaxation has settled once its forces are under 0.12 eV/Å and the next step promises under 0.03 eV, or once they are under 0.35 eV/Å and two steps have gained under 0.03 eV.", "check_against_measurements": {"summary": "The calculated electron barriers were compared with 84 published values, for cleanly laid metals and a few silicides on 16 semiconductors, and their difference between two semiconductors under one contact was 0.42 eV off (root mean square), or 0.38 eV without two partly finished cases. Diamond, SiC, GaN and ZnO were then set aside, as their barriers had been 0.6 to 1.2 eV off in separate checks of changing the contact, and on the other eleven it was 0.30 eV off, against 0.58 eV for predicting none, with barriers that were 0.16 eV too low on average, and nearly 0.4 eV on ZnS, ZnTe and CdTe. The difference between two contacts on one III–V crystal was worse than predicting none, and so was that between two nitrides or other such compounds on Si or Ge. On Ge, counting a later comparison, six of the seven contacts that were calculated under 0.35 eV measure 0.49 to 0.60. The ordered alloys, InAs, GaSb, AlSb, AlP, BP, BAs, BeTe, CdSe, the polar faces of CdS, compound contacts on any of these but Si and Ge, hole barriers, interface energies and the effect of changing the face are unchecked.", "properties": {"electron barrier": {"bar": "missed, with an error in a change of 0.42 eV, against a bar of 0.40 and 1.50 for predicting no change, once two partly finished cases are counted", "least_change_taken_as_resolved": "0.45 eV"}}, "failed": {"a barrier's change between two contacts on one III–V crystal": "an error in a change of 0.22 eV, against a bar of 0.40 and 0.17 for predicting no change", "a barrier's change between two nitrides or other such compounds on Si or Ge": "an error in a change of 0.36 eV, against a bar of 0.40 and 0.26 for predicting no change"}}, "notes": ["every interface is clean and at 0 K; the search lets the outer 3 to 4 Å of each crystal mix, which for a reactive metal can take up most or all of the contact, as that may be only 11 Å thick", "the search is short and can miss the lowest arrangement, and the barriers have no image lowering or band bending", "the k-mesh is shifted to leave out the zone's centre, so states at a band's very edge aren't sampled; a negative barrier means that the Fermi level lies in the band, and its size is rough", "VASP supplied the band edges' small steps from the k-mesh to the true extrema, and the spin–orbit shift"], "caution": "Some of these results are doubtful; see the notes after them.", "electron_barrier_eV": -0.73, "hole_barrier_eV": 2.06, "hse06_band_gap_eV": 1.34, "interface_energy_J_per_m2": -3.01, "interface_energy_with_no_reservoir_J_per_m2": -2.64, "values_are": "means over the cells", "cells_without_a_result": 0, "barrier_standard_error_eV": 0.14, "barrier_standard_error_is": "from the 0.14 eV by which such a contact's cells usually scatter", "chemical_potentials_against_the_elements_eV": {"In": -0.38, "P": -0.38, "Li": 0.0}, "cells": [{"contact_face": "(110)", "contact_strains_percent": [-1.9, -1.9], "area_angstrom2": 49.3, "formula": "In21Li35P27", "electron_barrier_eV": -0.73, "hole_barrier_eV": 2.06, "interface_energy_J_per_m2": -3.01, "depth_of_the_deepest_atom_whose_bonding_differs_from_the_bulks_angstrom": 4.1, "k_mesh": [4, 4, 1], "largest_force_eV_per_angstrom": 0.062, "relaxation_settled": true, "thickest_mixed_layer_angstrom": 4.8, "contact_atoms": 35, "contact_atoms_over_3.6_angstrom_from_the_semiconductors": 0, "structure_from_the_learned_potential": {"lattice_angstrom": [[0.0, 5.904, 0.0], [-8.349, 0.0, 0.0], [4.211, -0.849, 34.577]], "species": ["P", "P", "Li", "Li", "Li", "Li", "Li", "Li", "Li", "P", "P", "Li", "Li", "Li", "Li", "Li", "P", "P", "In", "In", "P", "P", "In", "In", "In", "In", "P", "P", "In", "In", "P", "P", "In", "In", "P", "P", "In", "In", "P", "P", "In", "In", "P", "P", "In", "In", "P", "P", "In", "In", "P", "P", "In", "In", "P", "P", "Li", "Li", "Li", "Li", "P", "Li", "P", "Li", "Li", "Li", "Li", "Li", "Li", "In", "P", "Li", "Li", "Li", "Li", "Li", "Li", "Li", "Li", "Li", "Li", "Li", "Li"], "cartesian_positions_angstrom": [[-0.029, 4.696, -13.854], [-4.118, 4.754, -13.888], [-6.247, 5.839, -13.407], [-2.098, 3.217, -13.843], [-6.25, 3.354, -13.575], [-3.996, 1.429, -13.558], [-0.177, 1.426, -13.566], [-2.078, 5.41, -12.716], [0.017, 3.268, -11.71], [-6.25, 1.709, -11.704], [-2.081, 1.705, -11.722], [-4.173, 3.287, -11.72], [-4.251, 0.208, -11.446], [-6.254, 6.051, -9.646], [-8.251, 0.201, -11.443], [-2.082, 0.152, -9.674], [-4.161, 4.563, -9.473], [-8.341, 4.563, -9.469], [-2.077, 3.01, -9.456], [-6.25, 3.015, -9.453], [-2.081, 1.5, -7.38], [-6.255, 1.5, -7.379], [-4.167, 5.906, -7.246], [-8.345, 5.907, -7.245], [-2.087, 2.952, -5.218], [-6.262, 2.952, -5.218], [-4.174, 4.428, -5.218], [0.0, 4.428, -5.218], [0.0, 0.0, -3.131], [-4.174, 0.0, -3.131], [-2.087, 1.476, -3.131], [-6.262, 1.476, -3.131], [-6.262, 2.952, -1.044], [-2.087, 2.952, -1.044], [0.0, 4.428, -1.044], [-4.174, 4.428, -1.044], [-4.174, 0.0, 1.044], [0.0, 0.0, 1.044], [-6.262, 1.476, 1.044], [-2.087, 1.476, 1.044], [-2.087, 2.952, 3.131], [-6.262, 2.952, 3.131], [-4.174, 4.428, 3.131], [0.0, 4.428, 3.131], [0.0, 0.0, 5.218], [-4.174, 0.0, 5.218], [-2.087, 1.476, 5.218], [-6.262, 1.476, 5.218], [-6.268, 2.966, 7.247], [-2.095, 2.927, 7.275], [-0.016, 4.446, 7.362], [-4.17, 4.446, 7.361], [0.0, 0.057, 9.433], [-4.19, 0.057, 9.434], [-6.267, 1.622, 9.45], [-2.094, 1.604, 9.527], [-0.08, 3.076, 9.701], [-4.109, 3.082, 9.694], [-6.28, 3.348, 11.233], [-6.282, 0.372, 11.717], [-8.306, 4.65, 11.654], [-2.094, 0.283, 11.768], [-4.22, 4.656, 11.656], [-2.072, 3.307, 11.73], [0.004, 2.722, 13.29], [-4.2, 2.565, 13.022], [-6.18, 4.515, 13.524], [-0.345, -0.037, 13.73], [-3.798, -0.058, 13.8], [-6.263, 1.399, 14.684], [-2.112, 1.761, 14.079], [-1.728, 3.656, 15.758], [-2.741, 0.6, 16.279], [-5.2, 5.312, 16.347], [-7.226, 3.82, 16.082], [-4.126, 2.734, 15.646], [-8.686, 1.232, 15.946], [-3.427, 5.035, 18.603], [-3.763, 2.362, 18.633], [-6.28, 1.47, 17.549], [-0.425, 5.306, 18.415], [-6.177, 4.557, 19.236], [-0.46, 2.554, 18.637]]}, "structure_relaxed_in_r2scan": {"lattice_angstrom": [[0.0, 5.904, 0.0], [-8.349, 0.0, 0.0], [4.198, -0.847, 34.519]], "species": ["P", "P", "Li", "Li", "Li", "Li", "Li", "Li", "Li", "P", "P", "Li", "Li", "Li", "Li", "Li", "P", "P", "In", "In", "P", "P", "In", "In", "In", "In", "P", "P", "In", "In", "P", "P", "In", "In", "P", "P", "In", "In", "P", "P", "In", "In", "P", "P", "In", "In", "P", "P", "In", "In", "P", "P", "In", "In", "P", "P", "Li", "Li", "Li", "Li", "P", "Li", "P", "Li", "Li", "Li", "Li", "Li", "Li", "In", "P", "Li", "Li", "Li", "Li", "Li", "Li", "Li", "Li", "Li", "Li", "Li", "Li"], "cartesian_positions_angstrom": [[-0.022, 4.718, -13.813], [-4.133, 4.766, -13.834], [-6.249, 5.889, -13.461], [-2.101, 3.24, -13.935], [-6.26, 3.344, -13.586], [-3.913, 1.414, -13.733], [-0.275, 1.394, -13.745], [-2.083, 5.418, -12.736], [0.004, 3.25, -11.787], [-6.254, 1.741, -11.696], [-2.086, 1.729, -11.771], [-4.17, 3.274, -11.794], [-4.263, 0.24, -11.52], [-6.257, 6.075, -9.71], [-8.245, 0.229, -11.522], [-2.084, 0.176, -9.754], [-4.164, 4.611, -9.494], [-8.354, 4.611, -9.493], [-2.085, 3.015, -9.508], [-6.258, 3.032, -9.48], [-2.085, 1.515, -7.357], [-6.26, 1.511, -7.351], [-4.171, 5.909, -7.272], [-8.35, 5.909, -7.271], [-2.087, 2.952, -5.218], [-6.262, 2.952, -5.218], [-4.174, 4.428, -5.218], [0.0, 4.428, -5.218], [0.0, 0.0, -3.131], [-4.174, 0.0, -3.131], [-2.087, 1.476, -3.131], [-6.262, 1.476, -3.131], [-6.262, 2.952, -1.044], [-2.087, 2.952, -1.044], [0.0, 4.428, -1.044], [-4.174, 4.428, -1.044], [-4.174, 0.0, 1.044], [0.0, 0.0, 1.044], [-6.262, 1.476, 1.044], [-2.087, 1.476, 1.044], [-2.087, 2.952, 3.131], [-6.262, 2.952, 3.131], [-4.174, 4.428, 3.131], [0.0, 4.428, 3.131], [0.0, 0.0, 5.218], [-4.174, 0.0, 5.218], [-2.087, 1.476, 5.218], [-6.262, 1.476, 5.218], [-6.265, 2.959, 7.277], [-2.09, 2.93, 7.304], [-0.009, 4.451, 7.351], [-4.173, 4.452, 7.349], [-0.0, 0.051, 9.479], [-4.178, 0.046, 9.479], [-6.261, 1.637, 9.476], [-2.091, 1.634, 9.541], [-0.057, 3.071, 9.762], [-4.122, 3.077, 9.761], [-6.278, 3.278, 11.359], [-6.277, 0.377, 11.791], [-8.298, 4.644, 11.67], [-2.088, 0.269, 11.841], [-4.216, 4.647, 11.674], [-2.058, 3.306, 11.787], [0.0, 2.736, 13.362], [-4.178, 2.566, 13.07], [-6.17, 4.512, 13.587], [-0.291, 0.003, 13.748], [-3.826, -0.018, 13.834], [-6.247, 1.481, 14.61], [-2.095, 1.742, 14.027], [-1.69, 3.669, 15.694], [-2.787, 0.609, 16.242], [-5.263, 5.391, 16.344], [-7.216, 3.766, 16.153], [-4.112, 2.812, 15.696], [-8.688, 1.231, 15.956], [-3.452, 5.07, 18.562], [-3.814, 2.422, 18.657], [-6.292, 1.518, 17.576], [-0.417, 5.289, 18.389], [-6.188, 4.618, 19.178], [-0.454, 2.576, 18.665]]}}], "notes_on_the_results": {"notes": ["in cell 1 the two interfaces together are rich in the semiconductor's anions, as the search could choose among a face's endings and add atoms; a real contact with fewer to draw on could have another barrier", "in cell 1 none of the contact's atoms is clear of the semiconductor's, so the Fermi level is the reacted layer's, which needn't be a metal", "at electron barriers under 0.09 eV the Fermi level is inside r²SCAN's own conduction band, whose electrons may hold the barrier up", "in its cell the two crystals have mixed, so the interface isn't abrupt: the barrier there is that of the mixed layer found, and not of the contact's own crystal and face, and the interface energy includes the heat of that reaction, as far as this thin cell and short search let it go", "the search could add or remove atoms at the chemical potentials given, as if from a reservoir, and the interface energy includes what that gained; had the two crystals been their only source, with pure elements left over, the same cells would give −2.64 J/m², or less if those elements reacted in turn", "in cell 1 the thin contact has sheared, changed its structure or lost its order, as most atoms in its middle have left its crystal's sites, and the interface energy includes what that gained"]}, "run_times": ["structure search with the learned potential PET-MAD, 4 runs (83 to 120 atoms): 423 to 962 s each on 16 vCPUs (AMD EPYC).", "r²SCAN relaxation in our DFT code (83 atoms): 56 s on 16 vCPUs (AMD EPYC).", "r²SCAN single point in our DFT code (83 atoms): 144 s on 16 vCPUs (Intel Xeon)."]}